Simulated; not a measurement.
{"step": "NH3* + O* → NH2* + OH*", "face": "TiN(100)", "about": "Part of a network of reactions for the thermal atomic layer deposition of TiN on itself. The slab was cut from the crystal at rev-vdW-DF2's lattice (a = 4.230 Å), and is 6.4 Å thick, with its lowest 50% of atoms held and N and Ti outermost. In rev-vdW-DF2 it had the lowest surface energy of 6 endings with the film's own formula, of 6 low-index faces that aren't polar, each in its smallest cell. In rev-vdW-DF2's tests of this slab with Cl, CO and an adatom, a finer k-mesh than the energies' moved an energy of adsorption by up to 0.03 eV (1.4%), a wider cell (where the site was the same) by 0.010 eV (0.5%), and more held layers by 0.12 eV (6.2%), where the percentages are of those energies' mean size. Its low work function can bring the program's warning of density in the vacuum, but 7.5 Å more vacuum moved the energies of NH₃, NH₂ and Br by under 0.001 eV (0.1% of their binding). Vibrations are taken on a rigid slab, so by the reduced mass the stretch of a bond to one of its N, other than H's, can be a quarter or more too low.", "method": "Plane-wave PAW DFT in our DFT code. rev-vdW-DF2 made the structures and vibrations, from starts that learned potentials proposed, and r²SCAN+rVV10, optB88-vdW and RPBE are single points on those structures. optB88-vdW is close kin to rev-vdW-DF2, so their agreement shows little, and RPBE has no dispersion, so it binds large fragments too weakly. A star marks what is adsorbed. Each fragment is alone in its cell on a clean face, where a film that grows is crowded and rough. Energies are electronic, with no zero-point energy unless they say so. The slab is Ti48N48, with its lowest 48 atoms held, in a cell of 1.07 nm² by 22.5 Å, with a dipole correction. Its k-mesh is 2×2 shifted for structures and 3×3 for energies, which are extrapolated from a Gaussian smearing of 0.2 eV. Each energy had a search for lower electronic states. rev-vdW-DF2's also tested for a magnet, and the other methods have spin only where it found one. Wavenumbers are with the slab held still, so by the reduced mass the stretch of a bond to one of its atoms is too low, by up to about half where that atom is much the lighter. Reactants and products are each at their lowest found, and apart, from runs that aren't among those timed here. Atoms count as bonded within 1.22 times the sum of their covalent radii plus 0.1 Å, and hollows of different stacking aren't told apart.", "search": "The learned potential PET-MAD began 18 scans and 40 guesses with the bonds half made, and refined the lowest, which it also tried at 24 other places. Another learned potential climbed from 32 copies of the lowest tops. DFT tried 2 of the lowest paths, and a lower one may exist. Moves between sites and conformers are taken to be faster than the step. One calculator jumped between all these structures, which is the likely cause of any warning on its trajectory's energy.", "known_errors": ["Against 15 barriers of small molecules on Ru, Rh, Ir and NiAl, derived from measurements (three are those of functionals that match molecular beams, one of them RPBE), the mean absolute error was 0.41 eV (46% of the mean size) in rev-vdW-DF2, 0.50 (55%) in r²SCAN+rVV10, 0.35 (39%) in optB88-vdW and 0.16 (18%) in RPBE. On average rev-vdW-DF2 put the 7 from the gas 0.56 eV (77%) too low, the 5 splittings on the surface 0.29 eV (31%) too low and the 3 recombinations 0.28 eV (22%) too high. In rev-vdW-DF2, 29 differences between them of over 0.2 eV (0.87 on average) were 58% off, and 86% had the right sign. So rev-vdW-DF2 missed our pass mark (0.2 eV and 25%, with differences under 50% off and 85% right in sign). RPBE met it. Trends between faces are barely tested. No measured case had a halogen, a precursor or a large ligand, or was on Mo or a silicide.", "A random 162 steps were searched again on PET-MAD alone, about three times as hard and from another seed. In rev-vdW-DF2 its top was over 0.1 eV lower (about 14% of a typical barrier) in 24, and that much higher in 11. Only 10 of the lower ones were converged saddles that lead to the products, and those were at most 0.5 eV lower.", "As a test of the program alone, VASP made r²SCAN+rVV10 single points on the same structures for 1099 steps of smaller fragments without spin. Its barriers differed from our DFT code's by a mean 0.004 eV (0.6% of their mean size), and by at most 0.03."], "outcome": "In DFT a rough band between a minimum of the reactants and one of the products showed no saddle above both, so the top is the highest minimum on it.", "top_above_the_reactants_eV": {"rev-vdW-DF2": 0.06, "r²SCAN+rVV10": 0.0, "optB88-vdW": 0.09, "RPBE": 0.2, "range": "0.20 eV, of values near zero (0.09 eV without RPBE)"}, "reaction_energy_eV": {"rev-vdW-DF2": 0.22, "r²SCAN+rVV10": 0.14, "optB88-vdW": 0.22, "RPBE": 0.26, "range": "0.12 eV, 57% of their mean size (0.08 eV without RPBE)", "signs": "agree"}, "rates": {"about": "By transition-state theory, at kT/h over the highest in free energy of the top and the two sides, with no tunnelling, diffusion or count of equivalent paths. Where two fragments meet, a constant is per site, and is to be multiplied by both coverages. The adsorbate's atoms vibrate harmonically on a rigid slab, with imaginary modes and those under 50 cm⁻¹ raised to that, which understates the entropy of what is loosely bound.", "°C": [200, 300, 400], "forward": {"rev-vdW-DF2_zero_point_change_to_the_top_eV": -0.09, "rev-vdW-DF2_prefactor_over_the_top_at_300_°C_per_s": "1.8e+12", "log10_rate_constant_per_s": {"rev-vdW-DF2": [11.9, 12.2, 12.5], "r²SCAN+rVV10": [12.7, 12.9, 13.0], "optB88-vdW": [11.9, 12.2, 12.3], "RPBE": [11.0, 11.2, 11.5], "range": [1.7, 1.7, 1.5], "range_without_RPBE": [0.8, 0.7, 0.7]}}, "backward": {"rev-vdW-DF2_zero_point_change_to_the_top_eV": 0.02, "rev-vdW-DF2_prefactor_over_the_top_at_300_°C_per_s": "1.4e+12", "log10_rate_constant_per_s": {"rev-vdW-DF2": [13.0, 13.1, 13.1], "r²SCAN+rVV10": [13.0, 13.1, 13.1], "optB88-vdW": [13.0, 13.1, 12.9], "RPBE": [12.5, 12.5, 12.4], "range": [0.5, 0.6, 0.7], "range_without_RPBE": [0.0, 0.0, 0.2]}}}, "in_rev-vdW-DF2": {"apart": {"NH3*": "N to 1 Ti", "O*": "O to 1 Ti", "NH2*": "N to 1 Ti", "OH*": "O to 1 Ti"}, "along_the_path": {"before": {"eV_against_the_top_on_the_structures_mesh": -0.48, "parting_N1–H3_Å": 1.05, "forming_H3–O5_Å": 1.82, "bonded": "N to 1 Ti; O to 1 Ti"}, "top": {"eV_against_the_top_on_the_structures_mesh": 0.0, "parting_N1–H3_Å": 1.67, "forming_H3–O5_Å": 1.04, "bonded": "N to 1 Ti; O to 1 Ti"}, "after": {"eV_against_the_top_on_the_structures_mesh": 0.0, "parting_N1–H3_Å": 1.67, "forming_H3–O5_Å": 1.04, "bonded": "N to 1 Ti; O to 1 Ti"}}, "at_the_top": {"bonds_to_the_slab_Å": {"N1–Ti(s)": [2.05], "O5–Ti(s)": [1.79]}, "own_bonds_Å": {"N1–H2": 1.02, "N1–H4": 1.02, "H3–O5": 1.04}, "bader_charge_e": -1.07, "bader_charges_e": {"N1": -1.18, "H2": 0.32, "H3": 0.57, "H4": 0.32, "O5": -1.1}, "work_function_eV": {"clean": 3.17, "with_it": 3.69}, "d_band_centre_of_the_bonded_atoms_when_clean_eV": 0.79, "largest_move_of_a_slab_atom_Å": 0.4, "wavenumbers_cm-1": "149 157 164 204 285 431 532 564 626 1015 1026 1494 2379 3366 3450", "structure_Å": "N1 0.00 0.00 2.14; H2 -0.74 -0.49 2.64; H3 1.39 -0.92 2.27; H4 0.16 0.88 2.64; O5 2.23 -1.49 2.03; Ti(s) -0.10 0.07 0.09; Ti(s) 2.40 -1.60 0.25"}}, "notes": ["Another path has a saddle in rev-vdW-DF2, at +0.48 eV from this top.", "In rev-vdW-DF2, r²SCAN+rVV10, optB88-vdW, RPBE the top lies below the reactants or the products, so the barrier is only the rise to the higher of those."], "notes_on_the_results": {"doubts": ["The minimum just before the top, with the reactants side by side, lies 0.44 eV below them apart, so the barrier from there is that much higher."]}, "run_times": ["a search for a fragment's poses with the learned potential PET-MAD (100 atoms): 111 s on 16 vCPUs (Intel Xeon).", "a search for a step's saddles with the learned potential PET-MAD (101 atoms): 809 s on 16 vCPUs (AMD EPYC).", "rev-vdW-DF2 search for a saddle and its ends in our DFT code, with the learned potential PET-MAD choosing the steps (101 atoms): 1,465 s on 16 vCPUs (Intel Xeon).", "rev-vdW-DF2 relaxation of a slab in our DFT code (96 atoms): 72 s on 16 vCPUs (Intel Xeon).", "rev-vdW-DF2 single point on a slab in our DFT code, with a search for lower electronic states, 3 runs (96 to 101 atoms): 50 to 421 s each on 16 vCPUs (AMD EPYC, Intel Xeon).", "r²SCAN+rVV10 single point on a slab in our DFT code, with a search for lower electronic states, 2 runs (96 to 101 atoms): 118 to 131 s each on 16 vCPUs (AMD EPYC).", "optB88-vdW single point on a slab in our DFT code, with a search for lower electronic states, 2 runs (96 to 101 atoms): 88 to 105 s each on 16 vCPUs (Intel Xeon).", "RPBE single point on a slab in our DFT code, with a search for lower electronic states, 2 runs (96 to 101 atoms): 47 to 129 s each on 16 vCPUs (Intel Xeon).", "searches for saddles and their ends with a learned potential, and not DFT (101 atoms): 21 s on one shared H100.", "rev-vdW-DF2 force constants of an adsorbate by finite differences in our DFT code (101 atoms): 920 s on 16 vCPUs (Intel Xeon)."]}